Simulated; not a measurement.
{"material": "amorphous In₅₉Sn₃₁Zn₁₀ oxide", "nominal_atomic_percent": {"In": 22.65, "O": 61.61, "Sn": 11.9, "Zn": 3.84}, "how_its_cells_were_made": "The learned potential PET-MAD-S 1.6 cooled 6 melts of about 100 atoms (starting temperature 3500 to 3900 K) at 77 to 260 K/ps, with its pressure corrected to DFT's, to 45% of their starting temperature, and then to 300 K in a few ps. VASP, in r²SCAN+rVV10 without spin, then relaxed each glass's atoms and volume at 0 K. Springs kept the hot anions from pairing. So fast a quench leaves more disorder than a real glass has, and the composition may really crystallise or unmix.", "cell": "Number 1 of 6. One cell's values scatter about the glass's.", "atoms_in_the_cell": {"In": 22, "O": 61, "Sn": 12, "Zn": 4}, "structure": {"method": "A learned potential's quench, last relaxed in r²SCAN+rVV10 by our DFT code.", "cubic_cell_side_angstrom": 10.858, "positions_angstrom": {"In": [[5.92, 10.4, 1.96], [4.52, 2.22, 7.5], [3.96, 5.59, 6.65], [10.2, 3.26, 6.11], [6.45, 7.51, 6.94], [0.19, 8.7, 2.49], [0.53, 0.18, 8.34], [9.04, 10.56, 0.8], [5.94, 6.5, 3.34], [7.81, 9.1, 4.29], [9.23, 5.71, 9.02], [7.81, 1.31, 6.13], [6.02, 5.16, 9.41], [2.01, 0.49, 1.82], [4.69, 2.72, 0.51], [9.62, 6.44, 4.62], [8.46, 6.53, 1.35], [3.32, 8.34, 8.62], [10.51, 0.55, 4.26], [2.77, 5.75, 10.31], [1.26, 3.44, 8.7], [4.72, 10.14, 5.73]], "O": [[9.82, 7.62, 8.66], [2.14, 10.0, 9.17], [1.54, 8.91, 0.88], [8.53, 10.29, 5.87], [7.3, 6.59, 10.43], [6.25, 2.06, 1.95], [9.18, 2.02, 4.65], [8.99, 4.08, 10.22], [2.12, 8.28, 3.59], [10.81, 0.01, 2.12], [10.67, 4.76, 7.75], [7.38, 8.95, 8.17], [8.67, 1.7, 0.46], [3.13, 5.05, 4.83], [5.93, 5.84, 5.42], [0.31, 9.22, 7.15], [8.05, 0.67, 8.5], [4.82, 9.53, 7.87], [2.81, 7.57, 6.66], [8.87, 4.72, 5.33], [1.58, 7.19, 9.25], [9.36, 4.48, 1.96], [2.62, 4.97, 8.16], [5.53, 0.22, 3.98], [1.35, 4.16, 10.67], [3.9, 3.03, 2.76], [6.58, 10.0, 10.75], [0.73, 6.69, 5.43], [4.08, 7.7, 10.61], [10.78, 6.61, 2.86], [9.5, 8.5, 1.01], [1.99, 6.31, 1.38], [2.89, 1.66, 0.39], [4.4, 4.6, 10.58], [5.9, 0.74, 6.84], [1.37, 3.25, 5.88], [5.93, 8.56, 5.15], [8.52, 7.66, 5.96], [10.19, 10.06, 9.81], [4.99, 1.24, 9.41], [3.88, 2.19, 5.39], [10.63, 2.01, 9.01], [1.62, 1.38, 3.71], [7.92, 10.34, 2.63], [1.22, 4.36, 3.06], [6.63, 3.24, 10.33], [6.79, 5.06, 1.96], [2.66, 10.3, 5.73], [3.95, 6.64, 2.89], [4.93, 6.71, 8.19], [3.77, 10.17, 1.83], [8.31, 3.02, 7.34], [2.53, 1.8, 8.08], [5.7, 8.25, 1.94], [8.01, 7.2, 3.33], [7.47, 5.71, 7.83], [6.65, 2.89, 5.08], [10.63, 9.29, 4.45], [10.28, 6.32, 0.04], [0.06, 1.0, 6.42], [5.41, 4.05, 7.47]], "Sn": [[0.13, 8.24, 10.27], [9.19, 8.98, 7.32], [7.13, 4.44, 6.28], [0.33, 4.99, 1.3], [2.43, 3.2, 4.18], [1.46, 8.68, 5.56], [8.67, 2.34, 9.34], [2.03, 6.21, 3.57], [3.45, 8.17, 1.63], [6.29, 10.6, 8.8], [5.33, 2.18, 3.83], [7.78, 3.43, 1.18]], "Zn": [[1.14, 6.23, 7.41], [1.99, 1.26, 6.12], [6.1, 8.04, 10.84], [3.18, 0.59, 9.69]]}}, "density": {"method": "The volume that VASP's r²SCAN+rVV10 gave after the learned potential's quench.", "known_error": "It was 4% from the measured density (root mean square) in 45 oxide glasses and dense films.", "g_per_cm3": 6.73}, "thermal_conductivity": {"method": "Calculated by the harmonic theory of Allen and Feldman, in r²SCAN+rVV10 without spin, by our plane-wave PAW DFT code. That relaxed the cell's atoms again at its volume, to 0.003 eV/Å, and found its force constants by perturbation theory, at 500 eV and Γ. They were interpolated to 4×4×4 wavevectors, with the long-ranged forces of the Born charges. A mode's diffusivity sums its couplings to the others by the heat flux, and we gave that sum's delta function a Gaussian's standard deviation of 1 meV, which is four spacings of the lower half of the modes. The modes have Bose–Einstein statistics, and the structure is frozen at every temperature. Anharmonicity, the long free paths of sound waves, any electrons' heat and a film's interfaces are left out.", "known_error": "It usually reads low, and it failed its check on films. For about 55 bulk oxide glasses at room temperature, it gave a median 0.8 of the measured value, and 0.65 to 1.1 for eight in ten. About a quarter of those were measured as diffusivities, which we multiplied by our own heat capacities. For 19 oxide and nitride films the median was 0.8 too, but that range was 0.5 to 1.6, and it predicted the changes between one laboratory's films no better than assuming none. In–Zn and In–Ga–Zn oxides read 0.45 to 0.75, and no oxide of Hf or Zr could be checked. Other temperatures are nearly unchecked, and the cold values can be much lower still, as Si₃N₄'s was at 100 K.", "at_300_k_w_per_m_k": 0.794, "along_x_y_and_z_at_300_k_w_per_m_k": [0.81, 0.833, 0.739], "by_temperature_w_per_m_k": {"100 K": 0.444, "150 K": 0.584, "200 K": 0.681, "250 K": 0.748, "300 K": 0.794, "400 K": 0.85, "500 K": 0.88, "600 K": 0.897}}, "dielectric_response": {"method": "Perturbation theory in r²SCAN+rVV10 by our DFT code, on a shifted 2×2×2 mesh, with the ions' part from the harmonic modes at Γ. One soft mode can dominate that part in a cell.", "known_error": "These weren't themselves checked against measurements. In 356 oxide cells both constants were a median 2% above those of a method in VASP, whose static constant erred by about 25% against measured oxides. That one was 1.6 to 1.8 times too high for five of nine films with much La or Zr, and only 0.4 to 0.6 of the four highest measured constants, those of Nb₂O₅, SrTa₂O₆, LaLuO₃ and a bismuth borate.", "electronic_dielectric_constant": 4.44, "static_dielectric_constant": 15.7, "mean_born_charges_e": {"In": 3.3, "O": -2.14, "Sn": 4.09, "Zn": 2.11}}, "notes_on_the_results": {"remarks": ["2 of the 6 melts showed Bragg peaks at first, and ended amorphous only when cooled again, faster."]}, "run_times": ["r²SCAN+rVV10 relaxation, perturbation theory with a field and Allen–Feldman sums in our DFT code (99 atoms): 643 s on 16 vCPUs (AMD EPYC)."]}